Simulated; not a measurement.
{"formula": "Na4CdP2", "space_group": "R-3m", "property": "lattice thermal conductivity", "of": {"temperature_K": 300}, "method": {"name": "the phonons' Boltzmann equation with three-phonon, four-phonon and isotope scattering, and wave-like tunnelling between branches, on forces from r²SCAN+rVV10", "program": "The DFT code, phono3py 4.13 and FourPhonon 1.3, with our own scripts for the force constants", "known_error": "In our test of r²SCAN near 300 K on 44 crystals that are bonded in three dimensions, it lay typically 13% above single crystals' measured values and 50% above polycrystals', and one in ten was off by a factor of 2."}, "notes": ["The crystal is taken as perfectly ordered, and any mixing of its elements on one kind of site, as in a solid solution, would usually lower the conductivity, and greatly if their masses differ widely.", "The conductivity is a mean over directions, for the perfect lattice as it is at 0 K, whether or not that survives to this temperature.", "The force constants were fitted to the forces in 114 randomly displaced supercells, with Born charges found by perturbation theory with r²SCAN.", "The strongest bonds set the cubic forces' share, which says little of a loosely held atom.", "The carriers' medians are weighted by the heat that each mode carries, and that of the free path needn't be the product of the other two. These medians follow whichever modes still carry the heat, so more scattering can raise them.", "Branches are counted from the lowest at each wavevector.", "The phonons' mesh has 1,521 wavevectors, and a listed mode's share of the heat is that of all its equivalent wavevectors together. The modes nearest Γ also stand for the longer waves that the mesh misses, so their shares, and those of the lowest frequencies, depend on the mesh.", "Tunnelling between branches is in the conductivity, and is left out of the shares of the heat and of the medians.", "An element's sites are numbered in the order in which the structure lists them.", "Wavevectors q are in the reciprocal axes of the conventional cell.", "The remaining notes are on the crystal's structure and ground state.", "The gap in r²SCAN+rVV10 is typically 20 to 30% too narrow, by our tests."], "structure": {"cell": {"a": 4.968, "c": 25.486}, "sites": [["Na", "6c", 0, 0, 0.2065], ["Na", "6c", 0, 0, 0.4057], ["Cd", "3a", 0, 0, 0], ["P", "6c", 0, 0, 0.0938]], "relaxed_in": "r²SCAN+rVV10", "starting_structure": "a calculated one from the Materials Project"}, "values": {"conductivity_W_per_m_K": 2.5, "conductivity_by_axis_W_per_m_K": {"a": 2.6, "b": 2.6, "c": 2.3}, "isotopically_pure_conductivity_W_per_m_K": 2.5, "conductivity_in_100_nm_grains_W_per_m_K": 1.9, "conductivity_by_axis_within_one_100_nm_grain_W_per_m_K": {"a": 2.0, "b": 2.0, "c": 1.6}, "frequency_below_which_heat_is_carried_in_100_nm_grains_cm-1": {"50%": 60, "90%": 166}, "percent_of_heat_by_the_lowest_three_branches_in_100_nm_grains": 55, "lattice_thermal_diffusivity_mm2_per_s": 1.7, "isochoric_heat_capacity_MJ_per_m3_K": 1.5, "heat_carriers": {"median_free_path_nm": 18, "median_speed_km_per_s": 2.4, "median_lifetime_ps": 7.6, "percent_of_heat_capacity_that_carries_half_the_heat": 1.4}, "frequency_below_which_heat_is_carried_cm-1": {"50%": 44, "90%": 151}, "percent_of_heat_by_frequency_cm-1": {"0 to 20": 12, "20 to 40": 34, "40 to 60": 16, "60 to 80": 10, "80 to 100": 5, "100 to 120": 6, "120 to 140": 4, "140 to 160": 4, "160 to 180": 3, "180 to 200": 3, "over 200": 3}, "percent_of_heat_by_branch": {"1": 22, "2": 20, "3": 24, "4": 6, "5": 4, "6": 3, "7 to 21": 21}, "modes_that_carry_the_most_heat": [{"branch": 3, "at": "q = (1/13, 0, 0)", "equivalent_wavevectors": 6, "frequency_cm-1": 26, "speed_km_per_s": 4.1, "lifetime_ps": 31, "percent_of_heat": 4.0}, {"branch": 2, "at": "q = (1/13, 0, 0)", "equivalent_wavevectors": 6, "frequency_cm-1": 16, "speed_km_per_s": 2.7, "lifetime_ps": 63, "percent_of_heat": 3.4}, {"branch": 3, "at": "q = (0, 0, 1/3)", "equivalent_wavevectors": 2, "frequency_cm-1": 23, "speed_km_per_s": 5.2, "lifetime_ps": 63, "percent_of_heat": 3.1}, {"branch": 3, "at": "q = (0, 1/13, 1/3)", "equivalent_wavevectors": 6, "frequency_cm-1": 31, "speed_km_per_s": 4.1, "lifetime_ps": 24, "percent_of_heat": 2.4}, {"branch": 2, "at": "q = (0, 1/13, 1/3)", "equivalent_wavevectors": 6, "frequency_cm-1": 21, "speed_km_per_s": 3.2, "lifetime_ps": 39, "percent_of_heat": 2.4}, {"branch": 1, "at": "q = (1/13, 0, 0)", "equivalent_wavevectors": 6, "frequency_cm-1": 11, "speed_km_per_s": 1.8, "lifetime_ps": 93, "percent_of_heat": 2.4}, {"branch": 1, "at": "q = (1/13, 0, 1/3)", "equivalent_wavevectors": 6, "frequency_cm-1": 20, "speed_km_per_s": 2.7, "lifetime_ps": 48, "percent_of_heat": 2.1}, {"branch": 2, "at": "q = (1/13, 0, 1/3)", "equivalent_wavevectors": 6, "frequency_cm-1": 22, "speed_km_per_s": 3.0, "lifetime_ps": 37, "percent_of_heat": 2.0}], "heat_capacity_weighted_anharmonic_linewidth_percent_of_frequency": 3.5, "cubic_forces_at_classical_thermal_displacements_percent_of_harmonic": 24, "four_phonon_percent_of_heat_carrying_phonons_scattering": 9, "tunnelling_percent_of_conductivity": 8}, "ground_state": {"method": "r²SCAN+rVV10", "program": "dft", "energy_above_hull_meV_per_atom": 19, "magnetic_order": "none"}, "notes_on_the_results": {"notes": ["The conductivity would be 10% higher without four-phonon scattering, and 2% lower in the relaxation-time approximation.", "Our own correction for the longest sound waves, which phono3py's mesh samples poorly, gives 10% of the conductivity.", "The grains' walls are taken to scatter every phonon. The conductivity in grains includes 0.19 W/(m K) of tunnelling, which was calculated again with the walls' scattering added to the modes' widths. The values by axis within one grain include tunnelling.", "Tunnelling isn't calculated again for the mean values without four-phonon scattering and with one isotope of each element, but is held at 0.20 W/(m K).", "By the fitted force constants, the lowest optical mode at Γ is 59 cm⁻¹, moving the atoms mostly perpendicular to c, with 52% of its kinetic energy on Na (29% on Na2 and 23% on Na1) and 48% on P; and the lowest mode of the waves that double the cell, at q = (0, 0, 3/2), is 31 cm⁻¹, moving the atoms mostly perpendicular to c, with 56% of its kinetic energy on Na (31% on Na1 and 25% on Na2) and 44% on P. Under 40 cm⁻¹ the fit can be off by tens of cm⁻¹, and can hide a weak instability. A mode can be low because its atoms are heavy, so these shares needn't show which atom is held most loosely.", "A separate calculation of its harmonic spectrum, by frozen waves, found no imaginary mode at its own wavevectors."]}, "run_times": {"this_property": ["Drawing of randomly displaced supercells: 1 s on 4 vCPUs (AMD EPYC).", "r²SCAN+rVV10 single point, 62 runs: from 5 s (35 atoms, 2×2×2 k-mesh) to 14 s (35 atoms, 18 k-points) on 16 vCPUs (AMD EPYC), summing to 8.9 min.", "r²SCAN+rVV10 single point, 56 runs: from 10 s (21 atoms, 2×2×2 k-mesh) to 21 s (28 atoms, 2×2×2 k-mesh) on 4 vCPUs (AMD EPYC), summing to 14 min.", "r²SCAN DFPT permittivity and Born charges with their ground state (7 atoms, 196 k-points, further k-points of its own for the field's response): 14 s on 16 vCPUs (AMD EPYC).", "phono3py and FourPhonon, phonon Boltzmann transport with three-phonon scattering and randomly sampled four-phonon processes, after a fit of force constants to given forces (7 atoms, 1,521 three-phonon q-points): 3.4 min on 16 vCPUs (Intel Xeon).", "Together these used 4.3 vCPU-hours."]}}